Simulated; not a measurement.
{"formula": "V3Au2", "space_group": "I4/mmm", "property": "surface energy and work function", "of": {"face": "(1 0 1)", "terminations": ["V, with V at 0.53 Å beneath it as cut", "Au, with V at 0.58 Å beneath it as cut"]}, "method": {"name": "r²SCAN on a slab", "program": "dft", "known_error": "In our r²SCAN tests on four faces of Fe and Ni, work functions were 0.25 to 1.0 eV too low, and Fe's mean surface energy matched measurement; other magnets' are untested."}, "notes": ["The slab was started in the crystal's magnetic order, and no other was tried at the face.", "The surface stress is rough: in our test on one face of a metal, it went from 0.8 to 1.9 N/m with the mesh and the thickness.", "The moments are sizes, for each element's outermost atoms, however deep those lie. Each is within a sphere whose radius is about 0.4 of its atom's shortest bond, so a change in that bond at the face changes the value by that alone.", "The cut breaks 28.2 V–V (2.59 to 3.11 Å), 16.1 Au–Au (2.90 to 3.11 Å) and 16.1 V–Au (2.72 Å) bonds per nm², for the two new faces together.", "The slab's two sides differ, so its energy and stress are their means, and any pair of numbers is in the order of the terminations.", "The slab is bare and stoichiometric. A learned potential (PET-OMat) chose its cut and starting positions, from which r²SCAN relaxed it, with its middle held. A reconstruction may have been missed, and no other thickness was tried.", "The values leave out spin–orbit coupling.", "The remaining notes are on the crystal's structure and ground state.", "r²SCAN can give a metal moments that are too large, or that the real one lacks, and can choose the wrong order."], "structure": {"cell": {"a": 3.114, "c": 15.664}, "sites": [["V", "2a", 0, 0, 0], ["V", "4e", 0, 0, 0.4126], ["Au", "4e", 0, 0, 0.1897]], "relaxed_in": "r²SCAN", "starting_structure": "a calculated one from the Open Quantum Materials Database", "slab": {"atoms": 40, "thickness_A": 12.2, "surface_cell": {"a": 6.23, "b": 8.14, "gamma": 101.0}}}, "values": {"mean_surface_energy_J_per_m2": 1.8, "work_function_eV": [3.71, 4.15], "mean_tensile_surface_stress_averaged_over_directions_N_per_m": 1.6, "outer_atoms_move_out_from_slab_middle_A": [{"V": -0.15}, {"Au": -0.14}], "moment_within_spheres_of_topmost_atoms_μB": [{"V": 2.03}, {"V": 1.79}], "their_moment_within_spheres_in_the_crystal_μB": [{"V": 1.48}, {"V": 0.0}]}, "ground_state": {"method": "r²SCAN", "program": "dft", "energy_above_hull_meV_per_atom": 16, "magnetic_order": "antiferromagnetic"}, "notes_on_the_results": {"notes": ["Another cut of this face gives 1.87 J/m², as the mean of its two sides."]}, "run_times": {"this_property": ["The learned potential PET-OMat, first guess at the structure, which DFT may not use (10 atoms): 9 s on 4 vCPUs (AMD EPYC).", "The learned potential PET-OMat, screening and relaxations of candidate slabs, 3 runs (at most 96 atoms): from 72 s (1 face) to 3.0 min (14 faces) on 16 vCPUs (AMD EPYC), summing to 5.4 min.", "r²SCAN relaxation in a fixed cell, 5 runs (spin-polarised, cell with vacuum): from 88 s (20 atoms, 81 k-points, 5 steps) to 27 min (80 atoms, 18 k-points, 6 steps) on 16 vCPUs (Intel Xeon), summing to 72 min.", "r²SCAN single point, 10 runs (spin-polarised): from 58 s (20 atoms, 169 k-points, cell with vacuum) to 19 min (80 atoms, 36 k-points, cell with vacuum) on 16 vCPUs (Intel Xeon), summing to 64 min.", "Together these used 38 vCPU-hours.", "These runs were for 5 cuts of its faces together."]}}